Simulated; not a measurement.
{"formula": "CuNbN2", "space_group": "R-3m", "property": "core-level shift in X-ray photoemission", "of": {"line": "Nb 3d", "reference": "niobium, in space group 229"}, "method": {"name": "r²SCAN without spin–orbit coupling, with a core electron taken out of one atom in a supercell of 64 atoms, and the valence electrons relaxed (ΔSCF). Our own script subtracts the reference crystal's result", "program": "VASP 6.6.1, with our DFT code and pydefect 0.10.1 for a charged supercell's images", "known_error": "In our tests on 31 lines of mostly covalent crystals with a gap and no oxygen or halogen, it missed the measured shifts by 0.3 eV on average, usually too high, and by about 0.9 in diamond, AlN and ZnS, while in ionic oxides most shifts were about 1 eV too high."}, "notes": ["The hole leaves the supercell charged. The screening part includes a correction of +0.14 eV for its periodic images, with the electrons' permittivity of 13.8 to 17.9 that our DFT code gives in r²SCAN.", "Counted from the valence band's top, as the known error's measurements of such crystals are too, a shift tells as much of that top as of the atom's charge. Counted from the Fermi level, as most spectra are, the line would lie higher by up to that top's real distance from the conduction band. The top is r²SCAN's, whose error differs between kinds of state, so a small shift between two crystals with unlike tops may be the functional's.", "A positive shift is a higher binding energy than the reference's. The initial-state part is from the level's depth in the ground state, and the screening part is positive where the hole is screened less well than in the reference. Satellites, vibrations and surfaces are left out.", "The level's depth is from the crystal's own cell, and the screening part from two runs of the supercell with the same settings, with the hole and without. There the hole's atom is a species of its own, and the others may have softer PAW files.", "The reference was calculated at its measured structure."], "caution": "The crystal's structure or ground state is in some doubt; see the notes after the results.", "values": {"binding_energy_from_the_valence_band_top_eV": 205.04, "binding_energy_shift_eV": 2.74, "initial_state_part_eV": 2.08, "screening_part_eV": 0.65, "counted_from": "the valence band's top", "reference_counted_from": "the Fermi level"}, "structure": {"cell": {"a": 3.145, "c": 17.35}, "sites": [["Cu", "3a", 0, 0, 0], ["Nb", "3b", 0, 0, 0.5], ["N", "6c", 0, 0, 0.1058]], "relaxed_in": "r²SCAN", "starting_structure": "a calculated one from the Materials Cloud three-dimensional crystals database, as copied in the data set Massive Atomic Diversity"}, "ground_state": {"method": "r²SCAN", "program": "our DFT code", "energy_above_hull_meV_per_atom": 137, "magnetic_order": "none"}, "notes_on_the_results": {"notes": ["The remaining notes are on the crystal's structure and ground state.", "In r²SCAN, a gap as narrow as this crystal's is often half the real one, or less."]}, "run_times": {"this_property": ["Our DFT code, r²SCAN DFPT permittivity and Born charges with their ground state (4 atoms, 722 k-points, 1,728-point k-mesh for the density and further k-points of its own for the field's response): 88 s on 4 vCPUs (Intel Xeon).", "pydefect, image-charge correction: 2 s on 4 vCPUs (AMD EPYC).", "Its runs, timed or not, include those on its reference."]}}